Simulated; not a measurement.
{"formula": "CeWO5", "space_group": "C2/c", "property": "spin–orbit splittings at the band edges", "method": {"name": "r²SCAN with spin–orbit coupling", "program": "dft", "known_error": "In our tests on 11 semiconductors with no atom heavier than tellurium, r²SCAN's split-off energies were typically 5% under the measured ones (in Carrier and Wei, arXiv:cond-mat/0403409), while its gaps are usually too narrow, and its spin splittings have had only one test against measurement (Sakano et al., arXiv:1205.3005)."}, "notes": ["The bands, and so the gap, were made self-consistent with spin–orbit coupling, with no atom moved.", "The crystal has an inversion, which with time reversal keeps every level twofold, so no band's spins are split.", "Coordinates of k are in the reciprocal axes of the conventional cell.", "The remaining notes are on the crystal's structure and ground state.", "The gap in r²SCAN is typically 20 to 30% too narrow, by our tests."], "structure": {"cell": {"a": 8.891, "b": 6.465, "c": 7.587, "beta": 115.34}, "sites": [["Ce", "4e", 0, 0.4542, 0.25], ["W", "4a", 0, 0, 0], ["O", "4e", 0, 0.0645, 0.25], ["O", "8f", 0.0097, 0.2911, 0.969], ["O", "8f", 0.2336, 0.0161, 0.6196]], "relaxed_in": "r²SCAN", "starting_structure": "a calculated one from the Alexandria database"}, "values": {"r²SCAN_gap_without_the_coupling_eV": 1.52, "r²SCAN_gap_with_the_coupling_eV": 1.47, "valence_top_at": "Γ", "conduction_bottom_at": "zone-boundary point k = (1, 0, 0)", "valence_spin_splitting_meV": 0, "valence_spin_splitting_coefficient_α_eV_Å": 0, "conduction_spin_splitting_meV": 0, "conduction_spin_splitting_coefficient_α_eV_Å": 0}, "ground_state": {"method": "r²SCAN", "program": "dft", "energy_above_hull_meV_per_atom": 66, "magnetic_order": "none"}, "notes_on_the_results": {"notes": ["Without the coupling, neither edge is a threefold level that lies clear of the other bands, so no split-off energy is given."]}, "run_times": {"this_property": ["r²SCAN+SOC single point with band energies (14 atoms, 60 k-points, with a search for the band edges over many further k-points): 28 s on 16 vCPUs (Intel Xeon)."]}}